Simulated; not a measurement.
{"material": "amorphous In₆₃Ge₂₈Sn₉ oxide", "family": "amorphous oxide semiconductors", "design": {"base": "In", "second": "Sn", "second_percent": 9, "third": "Ge", "third_percent": 28, "fourth": null, "fourth_percent": 0}, "nominal_atomic_percent": {"Ge": 10.43, "In": 23.46, "O": 62.76, "Sn": 3.35}, "method": "The learned potential PET-MAD-S 1.6 cooled 6 melts of about 102 atoms (starting temperature 3500 to 4000 K) at 77 to 88 K/ps, with its pressure corrected to DFT's, to 45% of their starting temperature, and then to 300 K in a few ps. r²SCAN+rVV10 then relaxed each glass's atoms and volume at 0 K. Springs kept the hot anions from pairing. So fast a quench leaves more disorder than a real glass has, and the composition may really crystallise or unmix. VASP then calculated the cells in r²SCAN+rVV10 at one k-point, without spin. A cell counts as relaxed if no force is over 0.15 eV/Å. A learned potential proposes how the ions follow a strain or a field, and directions in which it slides are pinned. That can leave one cell's modulus a fifth too high. The moduli are Voigt's averages, an upper bound. Neighbours are counted within 1.32 times the cation's usual distance to its three nearest anions, and their means are over the cations. The mean bond length averages each kind of bond's median. The formation energy is from the elements' crystals and molecules, whose runs had their own cutoff and k-meshes, with no correction. The electrons' responses are plain r²SCAN's. ε∞ is from our DFT code, by perturbation theory on a 3×3×3 mesh, with the cells as VASP had relaxed them. The ions' part of κ is VASP's, with Born charges from a finite field at one k-point. The spectrum is VASP's, of independent electrons on a 3×3×3 mesh, with the empty bands raised by HSE06's shift. Tauc's line is fitted where α is 30,000 to 200,000 per cm, and no gap is given where it ends well below the cells' lowest transitions. The index is at 633 nm, from our DFT code's ε∞, with that spectrum's dispersion.", "check_against_measurements": {"summary": "Against measurements on dense films and bulk glasses of oxides and oxynitrides, this method's mean error, and its root-mean-square error in a change, were: density 1% low and 5% (45 cases); Young's modulus 18% low and 21% (29 cases); index 1% high and 3% (34 cases); dielectric constant κ 3% low and 37% (76 cases); Tauc gap 13% low and 23% (31 cases, and 1 with no value). Over amorphous materials of all sorts, they were 1% high and 2% for 50 bond lengths, and 1% high and 13% for 53 coordination numbers. No formation energy or thermal conductivity was compared. Those cases had ε∞ from VASP's finite field at one k-point, so the index and κ with our DFT code's ε∞ haven't been compared with measurements.", "properties": {"density": {"bar": "met", "least_change_taken_as_resolved": "12%"}, "Young's modulus": {"bar": "missed, with an error in a change of 21% (23% among films), against a bar of 11% and 64% for predicting no change", "least_change_taken_as_resolved": "26%"}, "refractive index": {"bar": "missed, with an error in a change of 4.1% among films, against a bar of 3.5% and 19% for predicting no change", "least_change_taken_as_resolved": "7%"}, "dielectric constant κ": {"bar": "missed, with an error in a change of 37% (45% among films), against a bar of 15% and 90% for predicting no change", "least_change_taken_as_resolved": "57%"}, "mean bond length": {"bar": "missed, with an error in a change of 2.7% among films, against a bar of 2% and 22% for predicting no change", "least_change_taken_as_resolved": "4%"}, "mean coordination number": {"bar": "missed, with an error in a change of 13% (15% among films), against a bar of 10% and 69% for predicting no change", "least_change_taken_as_resolved": "17%"}}}, "density_g_per_cm3": {"mean": 6.306, "standard_error": 0.021, "cells": 6}, "youngs_modulus_gpa": {"mean": 105.907, "standard_error": 2.829, "cells": 6}, "refractive_index": {"mean": 2.079, "standard_error": 0.004, "cells": 4}, "static_dielectric_constant": {"mean": 14.283, "standard_error": 0.242, "cells": 4}, "mean_coordination": {"mean": 5.461, "standard_error": 0.021, "cells": 6}, "mean_bond_length_angstrom": {"mean": 2.069, "standard_error": 0.004, "cells": 6}, "formation_energy_ev_per_atom": {"mean": -1.786, "standard_error": 0.004, "cells": 6}, "reuss_lower_bound_on_youngs_modulus_gpa": 100.109, "neighbours": {"Ge": {"O": {"number": 4.531, "median_distance_angstrom": 1.797}}, "In": {"O": {"number": 5.84, "median_distance_angstrom": 2.165}}, "O": {"Ge": {"number": 0.755, "median_distance_angstrom": 1.797}, "In": {"number": 2.19, "median_distance_angstrom": 2.165}, "Sn": {"number": 0.297, "median_distance_angstrom": 2.054}}, "Sn": {"O": {"number": 5.7, "median_distance_angstrom": 2.054}}}, "notes_on_the_results": {"remarks": ["HSE06's highest filled and lowest empty levels at Γ, which may be a defect's, lie 2.47, 2.51, 2.45, 2.53 eV apart in the cells. It puts the six levels on each side of the gap 1.13 eV further apart, on average, than r²SCAN does.", "No Tauc gap is given, since the fitted line ends below the cells' lowest transitions.", "The cells' own indices are 2.087, 2.071, 2.085, 2.074, and those cells' mean density is 6.304 g/cm³."]}, "run_times": ["r²SCAN response to a field in our DFT code, 4 runs (102 atoms): 28 to 34 s each on one H100."]}